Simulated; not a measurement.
{"formula": "Ge(NH2)2F2", "space_group": "C2/m", "property": "electric field gradients and quadrupole couplings", "method": {"name": "r²SCAN+rVV10", "program": "dft", "known_error": "In our tests on 74 crystals, 83 quadrupole couplings of various elements lay typically 10% from the measured ones, and within 25% four times in five, though small ones can be far off."}, "notes": ["The gradients are for atoms at rest. Vzz is the tensor's principal value of largest size. A coupling is the size of eQVzz/h, for the isotope's tabulated quadrupole moment Q (Stone, IAEA, INDC(NDS)-0833, 2021). A site's number counts its element's sites in the structure's order.", "Our tests had no ²H, and no ¹⁴N in a molecule. Where water or a CH₃, NH₃ or NH₄ group turns, a measured coupling is an average, and can be far smaller.", "The remaining notes are on the crystal's structure and ground state.", "The gap in r²SCAN+rVV10 is typically 20 to 30% too narrow, by our tests."], "caution": "Some of these results are doubtful; see the notes after them.", "values": {"sites": {"Ge": {"Vzz_1e21_V_per_m2": 9.53, "asymmetry": 0.02, "isotope": "73Ge", "quadrupole_coupling_size_MHz": 45.2, "highest_NQR_line_MHz": 7.53}, "N": {"Vzz_1e21_V_per_m2": -2.49, "asymmetry": 0.95, "Vzz_axis": "along b", "isotope": "14N", "quadrupole_coupling_size_MHz": 1.23, "highest_NQR_line_MHz": 1.22}, "H1": {"Vzz_1e21_V_per_m2": 3.19, "asymmetry": 0.05, "isotope": "2H", "quadrupole_coupling_size_MHz": 0.22, "highest_NQR_line_MHz": 0.168}, "H2": {"Vzz_1e21_V_per_m2": 3.38, "asymmetry": 0.07, "isotope": "2H", "quadrupole_coupling_size_MHz": 0.234, "highest_NQR_line_MHz": 0.179}, "F": {"Vzz_1e21_V_per_m2": 12.3, "asymmetry": 0.02}}}, "structure": {"cell": {"a": 10.311, "b": 2.967, "c": 4.879, "beta": 105.76}, "sites": [["Ge", "2a", 0, 0, 0], ["N", "4i", 0.3957, 0, 0.7788], ["H", "4i", 0.2979, 0, 0.7885], ["H", "4i", 0.3963, 0, 0.5702], ["F", "4i", 0.1136, 0, 0.7675]], "relaxed_in": "r²SCAN+rVV10", "starting_structure": "a calculated one, made by putting other elements into a structure from the Materials Project or the Crystallography Open Database and relaxing it with the learned potential PET-OMat"}, "ground_state": {"method": "r²SCAN+rVV10", "program": "dft", "energy_above_hull_meV_per_atom": 0, "magnetic_order": "none"}, "notes_on_the_results": {"notes": ["By Löwdin's projections, N's p orbital along the axis of Vzz holds 1.54 electrons, and the two across it 1.40 each on average. These counts move charge from anions to cations, so they compare only between sites with like neighbours, and to about 0.03 electron. In our tests an imbalance of under 0.2 electron followed the gradient poorly.", "Where the asymmetry is near 1, Vzz's sign and axis say little."]}, "run_times": {"this_property": ["r²SCAN+rVV10 single point with electric field gradients (9 atoms, 540 k-points): 16 s on 4 vCPUs (Intel Xeon).", "r²SCAN+rVV10 single point (9 atoms, 540 k-points): 15 s on 4 vCPUs (Intel Xeon).", "Together these used 2.1 vCPU-minutes."]}}